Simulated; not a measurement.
{"formula": "YMgPt2Al2", "space_group": "P-3m1", "property": "optical response and colour of a metal", "method": {"name": "r²SCAN", "program": "dft", "known_error": "In our tests on 21 metals, its reflectance near 633 nm missed the measured one by 4 percentage points in the median, but by 19 to 28 in copper, TiN and AuAl₂, and in an earlier test by 38 in VN."}, "notes": ["The spectrum is that of independent particles, without local fields or spin–orbit coupling. The free electrons' damping isn't calculated, but taken as 0.1 eV. The transitions between bands are smeared by 0.1 eV, and their lifetimes, which would smooth peaks and dips, are left out.", "A reflectance is a flat surface's at normal incidence, and the colour is that of its mirror reflection in daylight. They and ε are means over polarisations. The film is free-standing and has that mean ε, and the sunlight is AM1.5G. The sphere is far smaller than the wavelength, and a value for a range is a mean over photon energy. The dip is the lowest clear local minimum from 390 to 750 nm, and its place is only rough.", "The lowest plasmon is taken as the first energy at which ε₁ rises through zero with an ε₂ under 2, or under 5 if that zero is sharp. The strongest peak of energy loss can lie far higher."], "values": {"unscreened_plasma_energy_of_free_electrons_eV": 5.84, "least_unscreened_plasma_energy_over_polarisations_eV": 5.52, "polarisation_of_plasmon_and_onset": "along c", "lowest_plasmon_eV": 7.75, "interband_onset_eV": null, "reflectance_percent": {"450 nm": 40, "550 nm": 56, "633 nm": 60, "650 nm": 61}, "permittivity_at_633_nm": {"ε1": -6.0, "ε2": 11}, "dip_in_reflectance": {"wavelength_nm": 480, "reflectance_percent": 36}, "interband_ε2": {"0.5 eV": 78, "0.75 eV": 48, "1 eV": 28, "1.25 eV": 13, "1.5 eV": 11, "2 eV": 10, "3 eV": 9.6, "5 eV": 7.2}, "plasmonic_quality_−ε1/ε2_at_633_nm": 0.55, "colour_CIELAB": {"L*": 78, "a*": 3, "b*": 16, "C*": 17}, "sunlight_absorbed_by_an_opaque_piece_percent": 35, "daylight_through_a_10_nm_film_percent": 42, "width_of_hyperbolic_range_eV": 0.0, "absorption_of_a_small_sphere_in_water_um2_per_um3": {"400 to 700 nm": 25, "700 to 1350 nm": 5.2}, "mean_interband_ε2_from_800_to_2500_nm": 32}, "structure": {"cell": {"a": 4.378, "c": 6.598}, "sites": [["Y", "1a", 0, 0, 0], ["Mg", "1b", 0, 0, 0.5], ["Pt", "2d", "1/3", "2/3", 0.2828], ["Al", "2d", "1/3", "2/3", 0.6913]], "relaxed_in": "r²SCAN", "starting_structure": "a calculated one from the Alexandria database"}, "ground_state": {"method": "r²SCAN", "program": "dft", "energy_above_hull_meV_per_atom": 32, "magnetic_order": "none"}, "notes_on_the_results": {"notes": ["The free electrons' plasma energy is 5.84 eV (6.0 across c and 5.5 along c). The plasmon is given for light polarised along c, since no other principal axis has a lower one. That polarisation's ε₁ first rises through zero at 2.46 eV, but with an ε₂ of 11 that is too damped to count as a plasmon. The lowest zero that is sharp, or has little loss, is the plasmon at 7.75 eV. By axis, the lowest plasmons are: none under 8 eV (a zero at 2.54 eV is too damped) across c and 7.75 eV (a zero at 2.46 eV is too damped) along c.", "Up to 8 eV, the mean ε₂ of the transitions between bands has a local peak of 10 at 3.2 eV. For light polarised along c, the ε₂ of the transitions between bands is already over 1 at 0.3 eV, the lowest energy that is looked at, so no onset is given. A clear window, in which it stays under 1 just above the plasmon, is looked for only where the plasmon lies under 5 eV.", "At 633 nm, by axis, ε is −7.9 + 9.0i across c and −2.1 + 14i along c. Depending on the polarisation, it reflects 64% across c and 51% along c, a contrast of 13 points.", "Between 0.5 and 5 eV, a small sphere of it in water absorbs with its most prominent peak at 2.40 eV, where its cross-section for each volume is 39 μm² per μm³ and ε is −2.7 + 5.3i for the polarisation that absorbs most. By 5 eV that cross-section has risen further, to 65. The sphere's plasmon needs ε₁ near −3.5 and a small ε₂.", "From 2.63 eV to 3.90 eV, ε₁ is negative for one polarisation and positive for another, and that is the widest of several such stretches. But to count as hyperbolic it has to be larger in size than ε₂ in both, and no such range is 0.05 eV wide. Within that stretch it comes nearest at 2.83 eV, where ε is 2.2 + 8.3i across c and −3.2 + 12i along c."]}, "run_times": {"this_property": ["r²SCAN single point with independent-particle optics (6 atoms, 700 k-points, 81 bands, k·p interpolation between the k-points): 49 s on 4 vCPUs (AMD EPYC)."]}}